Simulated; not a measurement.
{"formula": "Cr2Pt9Ag", "space_group": "P4/mmm", "property": "magnetic ground state among collinear orders", "method": {"name": "r²SCAN", "program": "dft", "known_error": "On metals of V to Ni other than oxides and halides in our tests, it told rightly whether a magnet has a net moment or is an antiferromagnet in 82 of 96, made strong magnets' net moments 14% too large on average, and gave moments to 13 of 22 that have no magnetic order. Its competing phases and elements may have used any of our builds. Put on one zero, their energies agreed within 0.13 meV per atom in nine of ten, but about one magnetic run in fifty ended in another state."}, "notes": ["The moments are spins alone, and a site's is that within a sphere whose radius is about 0.4 of its atom's shortest bond.", "The values with spin–orbit coupling rest on a further run, with no atom moved and the spins started along c. All the others leave it out.", "r²SCAN puts the magnetic metals Cr, Fe and Co too low in energy beside many of their compounds, so one that has been made can seem unstable, most of all where that element is among its competing phases.", "Plain r²SCAN's moments in the antiferromagnetic metals that we tested were about right where the measured ones are large, but 1 to 2 μB too high where those are about 2 μB or less. Plain r²SCAN also gives moments, small or large, to many metals that have no magnetic order."], "caution": "Some of these results are doubtful; see the notes after them.", "values": {"magnetic_order": "antiferromagnetic", "kind_of_order_is_decided_in_this_method": true, "net_moment_μB_per_formula_unit": 0.0, "site_moments_μB": {"Cr": [3.17, -3.17]}, "with_spin_orbit": {"sizes_of_spin_moments_μB": {"Cr": 3.16}}, "without_it_on_the_same_k_points": {"sizes_of_spin_moments_μB": {"Cr": 3.18}}, "list_of_orders": [{"order": "the ground state's order (spins opposed in all of the Cr–Cr pairs at 3.89 Å, all at 3.91 Å and all at 7.92 Å)", "energy_meV_per_magnetic_atom": -38}, {"order": "spins opposed in all of the Cr–Cr pairs at 3.89 Å, all at 3.91 Å and none at 7.92 Å", "energy_meV_per_magnetic_atom": -35}, {"order": "spins opposed in none of the Cr–Cr pairs at 3.89 Å, none at 3.91 Å and all at 7.92 Å", "energy_meV_per_magnetic_atom": -15.0}, {"order": "parallel spins", "energy_meV_per_magnetic_atom": 0}]}, "structure": {"cell": {"a": 3.928, "c": 11.76}, "sites": [["Cr", "2g", 0, 0, 0.3337], ["Pt", "1c", 0.5, 0.5, 0], ["Pt", "2e", 0, 0.5, 0.5], ["Pt", "2h", 0.5, 0.5, 0.3362], ["Pt", "4i", 0, 0.5, 0.1734], ["Ag", "1a", 0, 0, 0]], "relaxed_in": "r²SCAN", "starting_structure": "a calculated one from the Alexandria database"}, "ground_state": {"method": "r²SCAN", "program": "dft", "energy_above_hull_meV_per_atom": 17}, "notes_on_the_results": {"notes": ["By their coarse meshes of k-points, the list's energies can be several meV off.", "Spins are opposed in all of the Cr–Cr pairs at 3.91 Å and in all at 3.93 Å.", "This is the lowest state found from 12 collinear starts. The list's distances and energies, per Cr, are from rougher runs with fewer k-points, on the structure relaxed from parallel spins. With the two compared states relaxed and with the full k-points, this state lies 42 meV per Cr below parallel spins. The list leaves out further states, from +2.5 up."]}}